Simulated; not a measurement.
{"formula": "Pt2Cu5Ga", "space_group": "Pbam", "property": "plasma frequency and Fermi velocity", "method": {"name": "r²SCAN", "program": "The DFT code and BoltzTraP2 26.3.1", "known_error": "In our tests on 28 metals, its plasma frequencies missed the measured ones by 13% in the median and were mostly too high, most of all in the magnets Fe and FeSn, at 1.7 and 2.6 times the measured."}, "notes": ["BoltzTraP2 interpolated the bands from 3133 irreducible k-points. The sums over the Fermi surface are at 300 K, without spin–orbit coupling. The plasma frequency is Drude's, unscreened. All electrons are taken to have one mean free path λ, which isn't calculated. Correlations that make electrons heavier are left out."], "structure": {"cell": {"a": 5.262, "b": 10.514, "c": 3.696}, "sites": [["Pt", "4g", 0.2324, 0.3792, 0], ["Cu", "2b", 0, 0, 0.5], ["Cu", "4g", 0.2289, 0.1309, 0], ["Cu", "4h", 0.0188, 0.7518, 0.5], ["Ga", "2d", 0, 0.5, 0.5]], "relaxed_in": "r²SCAN", "starting_structure": "a calculated one from the Alexandria database"}, "values": {"plasma_frequency_eV": 5.31, "rms_fermi_velocity_1e5_m_per_s": 7.76, "resistivity_times_mean_free_path_1e-16_ohm_m2": 14.6, "lowest_plasma_frequency_eV": 5.01, "highest_plasma_frequency_eV": 5.77, "resistivity_times_mean_free_path_along_best_axis_1e-16_ohm_m2": 12.4, "resistivity_times_mean_free_path_along_worst_axis_1e-16_ohm_m2": 16.1}, "ground_state": {"method": "r²SCAN", "program": "dft", "energy_above_hull_meV_per_atom": 0, "magnetic_order": "none"}, "notes_on_the_results": {"notes": ["The plasma frequency is 5.77 eV along c, 5.10 along b and 5.01 along a, with a root mean square of 5.31. On their own k-mesh, these sums have 0.23 states per eV and atom at the Fermi level.", "The resistivity times λ is 12.4 × 10⁻¹⁶ Ω m² along c, 15.9 along a and 16.1 along b, with a harmonic mean of 14.6."]}, "run_times": {"this_property": ["r²SCAN single point with band energies, 15 runs (16 atoms, 216 k-points): from 10 s (bands at 80 k-points) to 53 s (bands at 320 k-points) on 16 vCPUs, summing to 9.5 min.", "BoltzTraP2, band interpolation and Boltzmann transport, 5 runs (16 atoms, 7 bands): from 8 s (80 irreducible k-points) to 56 s (3,133 irreducible k-points) on 4 vCPUs (Intel Xeon), summing to 95 s.", "Together these used 2.6 vCPU-hours."]}}